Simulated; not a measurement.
{"formula": "InGa7O12", "space_group": "P-1", "property": "point defect", "of": {"defect": "Cl on O's site", "site": ["O", "2i", 0.0561, 0.2724, 0.0384]}, "method": {"name": "r²SCAN supercell at one k-point, searched from several starting structures in PBEsol, relaxed in VASP, given its energies by single points in our DFT code, corrected for its size, and set against HSE06's band edges", "program": "VASP 6.6.1 for the supercells' structures, with our DFT code for their energies, our DFT code for the band edges and the permittivity, and pydefect 0.10.1 for the correction", "known_error": "Twenty donors' levels were 0.15 eV from measured ones on average, but the seven deeper than 0.1 eV were 0.4 off and the worst 1.4; formation energies were 0.5 eV off for Schottky and Frenkel pairs, nearly all in halides, and a like calculation of neutral oxygen vacancies was 0.8 eV off. All those tests but the oxygen vacancies' had VASP's energies for the supercells, and not our DFT code's. The cells weren't relaxed again in our DFT code, which would usually change the energies only slightly."}, "notes": ["The remaining notes are on the crystal's structure and ground state.", "The gap in r²SCAN is typically 20 to 30% too narrow, by our tests."], "caution": "Some of these results are doubtful; see the notes after them.", "structure": {"cell": {"a": 7.648, "b": 7.747, "c": 8.508, "alpha": 72.23, "beta": 75.52, "gamma": 67.08}, "sites": [["In", "2i", 0.0227, 0.2895, 0.2882], ["Ga", "2i", 0.0923, 0.0959, 0.7071], ["Ga", "2i", 0.1645, 0.6662, 0.0469], ["Ga", "2i", 0.2274, 0.4593, 0.4589], ["Ga", "2i", 0.2801, 0.0402, 0.0355], ["Ga", "2i", 0.3498, 0.8414, 0.4509], ["Ga", "2i", 0.4175, 0.4071, 0.7948], ["Ga", "2i", 0.4774, 0.2107, 0.2099], ["O", "2i", 0.0352, 0.3173, 0.536], ["O", "2i", 0.0561, 0.2724, 0.0384], ["O", "2i", 0.1259, 0.8711, 0.1334], ["O", "2i", 0.1369, 0.8988, 0.6093], ["O", "2i", 0.2163, 0.4606, 0.6877], ["O", "2i", 0.2259, 0.4456, 0.2201], ["O", "2i", 0.3023, 0.0197, 0.8104], ["O", "2i", 0.3021, 0.0537, 0.2687], ["O", "2i", 0.3708, 0.6182, 0.8786], ["O", "2i", 0.3724, 0.6361, 0.3702], ["O", "2i", 0.4452, 0.2248, 0.4411], ["O", "2i", 0.4649, 0.1912, 0.973]], "relaxed_in": "r²SCAN", "starting_structure": "an ordered model of a disordered alloy, made by putting other elements into a structure from the Materials Project or the Crystallography Open Database and relaxing it with the learned potential PET-OMat"}, "values": {"host_band_gap_eV": 3.94, "stable_charges": [1, 0], "further_charges_may_be_stable": true, "transition_levels": [{"charges": "+1/0", "above_valence_band_eV": 3.9, "below_conduction_band_eV": 0.03, "kind": "shallow donor"}], "formation_energy_with_fermi_level_at_valence_band_top_eV": {"+1": -1.7, "0": 2.21}, "formation_energy_with_fermi_level_in_mid_gap_eV": 0.27, "growth_for_these_energies": {"favours_the_defect": "most", "chemical_potentials_from_elements_at_0_K_eV": {"Cl": -1.85, "O": -3.0}, "in_equilibrium_with": ["the phases into which the crystal would decompose, in its place", "solid Ga₂O₃ from the Materials Project", "solid In₇Cl₉ from the Materials Project", "solid InOCl from the Materials Project"]}}, "ground_state": {"method": "r²SCAN", "program": "our DFT code", "energy_above_hull_meV_per_atom": 7, "magnetic_order": "none"}, "notes_on_the_results": {"notes": ["Charges from +1 to −1 were calculated, in a supercell of 120 atoms whose images lie 9.9 Å apart. There, at one mean-value k-point, away from Γ, VASP relaxed ten defect structures with PBEsol, and then, with r²SCAN, the best at each charge that the defect held. A relaxation stops, often at its first step in the second functional, once it is predicted to gain under 4 meV more in the first or 8 meV in the second, and that gain is counted. One that runs out of steps may have up to 50 meV left. The size correction (after Kumagai and Oba) uses a static permittivity of 9.9 to 12.3 by axis. Of three sites it is on the one that is lowest at a charge of +1, by 0.51 and 0.53 eV in PBEsol. Its other charges were started only there, and on another site its levels may differ. Of the twelve sites that O has, only three were calculated.", "Aligned by the mean electrostatic potential, HSE06's valence-band top lies 0.85 eV below r²SCAN's, and its conduction-band bottom 0.31 eV above r²SCAN's, whose gap is 2.78 eV with the supercell's settings. Unless it is said below, a deep level stays put while those edges move, so its depth changes by that edge's shift.", "The formation energies and levels are from single points in our DFT code with r²SCAN, at the same k-point, on the structures that VASP relaxed: the perfect cell's and the defect's at a charge of +1. The elements' energies are our DFT code's too, as the chemical potentials are. The structures, the spins, the orbitals that decide which states count and the band masses are VASP's. So are r²SCAN's own gap and band edges above.", "The level (+1/0) is shallow: no deeper state of its electron was found by a search that began in PBEsol, and a hydrogen-like model with a calculated band mass of 0.26 free-electron masses binds it by roughly 0.03 eV.", "At a charge of +1, it has 2 Ga at 2.30 to 2.43 Å and 1 In at 2.53 Å, where O had 2 Ga at 1.84 to 1.94 Å and 1 In at 2.11 Å, and lies 0.4 Å off the site.", "These energies put the crystal 7 meV per atom above its competing phases of other formulas, which is within the functional's error, so it is taken as level with them, which narrows the chemical potentials' range or fixes them.", "At a charge of −1 the extra electrons spread widely from each of the search's usual starting structures that settled in PBEsol, whose conduction band lies too low. So four distorted starting structures were relaxed again at a k-point where that band lies 1.12 eV higher. None gave a settled structure with those electrons localised in the gap. A DX centre isn't ruled out.", "Cl₂ and O₂ are taken as no richer than at 1000 K and 1 bar, and all else is at 0 K. With the Fermi level less than 1.70 eV above the valence-band top its energy is below zero, so it would form until it had pushed the Fermi level back.", "Only the nearest neighbours are listed, so longer bonds may be left out. HSE06 often makes so wide a gap too narrow, by a few tenths of an eV or, in the widest, by over 2 eV, so levels may lie further from one edge or both than is given, and one just inside the true gap may be missed. The edges' error also passes into the formation energies of charged states, and of those with a shallow or localised carrier."]}, "run_times": {"this_property": ["Our DFT code, r²SCAN single point, 3 runs: from 18 s (40 atoms, 3×3×3 k-mesh) to 6.1 min (120 atoms, 1 k-point, charged cell) on 4 vCPUs (Intel Xeon), summing to 7.4 min.", "Our DFT code, HSE06 single point (40 atoms, 3×3×3 k-mesh): 2.3 min on 32 vCPUs (AMD EPYC).", "Our DFT code, r²SCAN single point with band energies (40 atoms, 48 k-points, bands at 4 k-points): 41 s on 4 vCPUs (Intel Xeon 6975P-C).", "Our DFT code, r²SCAN DFPT Γ-point phonons, permittivity and Born charges with their ground state (40 atoms, 48 k-points, further k-points of its own for the field's response): 7.9 min on 16 vCPUs (AMD EPYC).", "pydefect, finite-size charge corrections, 9 runs: 2 to 3 s each on 4 vCPUs (Intel Xeon), summing to 19 s.", "Its runs, timed or not, include those on the perfect crystal, and any on an element, but not those behind its hull of competing phases."]}}